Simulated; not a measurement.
{"formula": "La4Ni3RuSi4", "space_group": "P-4m2", "property": "electric field gradients and quadrupole couplings", "method": {"name": "r²SCAN", "program": "our DFT code", "known_error": "In our tests on 74 crystals, none a known magnet or with a U, 83 quadrupole couplings lay typically 10% from the measured ones, but small ones can be far off, and in four salts with nearly degenerate d orbitals Fe's Mössbauer splittings were mostly 1.6 to 3 times too large."}, "notes": ["The gradients are for atoms at rest. Vzz is the tensor's principal value of largest size. A coupling is the size of eQVzz/h, for the isotope's tabulated quadrupole moment Q (Stone, IAEA, INDC(NDS)-0833, 2021). A site's number counts its element's sites in the structure's order.", "The gradients are those of the magnetic state, whose order, uneven filling of the orbitals or slight distortion can give a site a gradient or an asymmetry that the structure's symmetry forbids. Where it makes a site's atoms differ, the largest is given. An NQR line leaves out the hyperfine field of that order, which would split it."], "caution": "Some of these results are doubtful; see the notes after them.", "values": {"sites": {"La1": {"Vzz_1e21_V_per_m2": 2.82, "asymmetry": 0.6, "Vzz_axis": "along c (towards a neighbouring Si)", "isotope": "139La", "quadrupole_coupling_size_MHz": 14.0, "highest_NQR_line_MHz": 2.89}, "La2": {"Vzz_1e21_V_per_m2": 1.21, "asymmetry": 0.44, "Vzz_axis": "at right angles to c", "isotope": "139La", "quadrupole_coupling_size_MHz": 6.04, "highest_NQR_line_MHz": 1.27}, "Ni1": {"Vzz_1e21_V_per_m2": 1.01, "asymmetry": 0.0, "isotope": "61Ni", "quadrupole_coupling_size_MHz": 3.97, "highest_NQR_line_MHz": 1.99}, "Ni2": {"Vzz_1e21_V_per_m2": 1.14, "asymmetry": 0.0, "isotope": "61Ni", "quadrupole_coupling_size_MHz": 4.47, "highest_NQR_line_MHz": 2.24}, "Ni3": {"Vzz_1e21_V_per_m2": -2.34, "asymmetry": 0.0, "isotope": "61Ni", "quadrupole_coupling_size_MHz": 9.17, "highest_NQR_line_MHz": 4.59}, "Ru": {"Vzz_1e21_V_per_m2": -7.56, "asymmetry": 0.0, "isotope": "101Ru", "quadrupole_coupling_size_MHz": 84.1, "highest_NQR_line_MHz": 25.2}, "Si1": {"Vzz_1e21_V_per_m2": -1.52, "asymmetry": 0.61}, "Si2": {"Vzz_1e21_V_per_m2": 0.89, "asymmetry": 0.13}}}, "structure": {"cell": {"a": 4.127, "c": 14.456}, "sites": [["La", "2g", 0, 0.5, 0.1512], ["La", "2g", 0, 0.5, 0.6598], ["Ni", "1a", 0, 0, 0], ["Ni", "1b", 0.5, 0.5, 0], ["Ni", "1c", 0.5, 0.5, 0.5], ["Ru", "1d", 0, 0, 0.5], ["Si", "2g", 0, 0.5, 0.4147], ["Si", "2g", 0, 0.5, 0.9204]], "relaxed_in": "r²SCAN", "starting_structure": "a calculated one, made by putting other elements into a structure from the Materials Project or the Crystallography Open Database and relaxing it with the learned potential PET-OMat"}, "ground_state": {"method": "r²SCAN", "program": "our DFT code", "energy_above_hull_meV_per_atom": 40, "magnetic_order": "ferromagnetic", "kind_of_order_is_decided_in_this_method": false}, "notes_on_the_results": {"notes": ["At La2, a coarser mesh of k-points changes the gradient by 12%.", "The gradient at Ni1, Ni2 and Ni3 is less sure than the known error says. In our repeats of gradients over 0.3 × 10²¹ V/m² that passed our other checks, our DFT code's and VASP's sizes differed by over a quarter at 17 of 48 sites of Ni and 12 of 44 of Ir, against 4% of all others.", "At Ni1, Ni2, Ni3, Ru, Si1 and Si2, a coarser mesh of k-points may change the gradient by up to a quarter, or by 0.04 × 10²¹ V/m² where it is small.", "The remaining notes are on the crystal's structure and ground state.", "The magnetic order is undecided, since the lowest states are too close to rank with confidence. DFT often gives a metal weak moments that the real one lacks, so this one's may not be real."]}, "run_times": {"this_property": ["Our DFT code, r²SCAN single point with electric field gradients, 2 runs (12 atoms, spin-polarised): 43 s (392 k-points) and 68 s (726 k-points) on 16 vCPUs (AMD EPYC)."]}}